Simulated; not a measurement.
{"formula": "ScAgPo2", "space_group": "P-3m1", "property": "spin–orbit splittings at the band edges", "method": {"name": "r²SCAN with spin–orbit coupling", "program": "dft", "known_error": "In our tests on 11 semiconductors with no atom heavier than tellurium, r²SCAN's split-off energies were typically 5% under the measured ones (in Carrier and Wei, arXiv:cond-mat/0403409), while its gaps are usually too narrow, and its spin splittings have had only one test against measurement (Sakano et al., arXiv:1205.3005)."}, "notes": ["The bands, and so the gap, were made self-consistent with spin–orbit coupling, with no atom moved.", "The remaining notes are on the crystal's structure and ground state.", "Nearly all the compounds of Po from which the hull is built are copies of like elements' compounds, so a missing competing phase is likelier than usual.", "Without spin–orbit coupling, the gap in r²SCAN+rVV10 of a compound of Pb, Bi or Po can be far wider than the real one, as it is in PbTe and Bi₂Te₃.", "With spin–orbit coupling a gap in r²SCAN+rVV10 is usually too narrow, so it needn't be nearer the real one than the gap without."], "structure": {"cell": {"a": 4.32, "c": 6.978}, "sites": [["Sc", "1a", 0, 0, 0], ["Ag", "1b", 0, 0, 0.5], ["Po", "2d", "1/3", "2/3", 0.2471]], "relaxed_in": "r²SCAN+rVV10", "starting_structure": "a calculated one, made by putting other elements into a structure from the Materials Project or the Crystallography Open Database, with its cell estimated from like compounds, by learned potentials and a fit to DFT's volumes"}, "values": {"r²SCAN_gap_without_the_coupling_eV": 0.33, "r²SCAN_gap_with_the_coupling_eV": 0.0}, "ground_state": {"method": "r²SCAN+rVV10", "program": "dft", "energy_above_hull_meV_per_atom": 36, "magnetic_order": "none"}, "notes_on_the_results": {"notes": ["With the coupling any gap is under 0.05 eV in this functional, so there are no band edges to tell of.", "The remaining notes are on the crystal's structure and ground state.", "Spin–orbit coupling takes the ground state's density of states at the Fermi level from 0.00 to 0.14 per eV per atom."]}, "run_times": {"this_property": ["r²SCAN single point, 2 runs (4 atoms): 7 s (108 k-points) and 14 s (450 k-points) on 4 vCPUs (Intel Xeon).", "r²SCAN single point with band energies, 2 runs (4 atoms, 243 k-points): 15 s (bands at 33 k-points) and 28 s (bands at 142 k-points) on 4 vCPUs (Intel Xeon).", "r²SCAN+SOC single point with band energies (4 atoms, 196 k-points, with a search for the band edges over many further k-points): 48 s on 16 vCPUs (Intel Xeon).", "Together these used 17 vCPU-minutes."]}}